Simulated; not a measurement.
{"formula": "Ba4InPu3O12", "space_group": "P-1", "property": "Bader charges", "method": {"name": "r²SCAN+U (U = 1 eV on Pu), with Bader's analysis of the density", "program": "our DFT code", "known_error": "In our tests on over 100 crystals, our DFT code's and VASP's mean charges of an element differed by 0.01 e in the median, and by about 0.3 e at most, in perchlorates, where our DFT code's match a calculation with all the electrons."}, "notes": ["Sites are numbered by element in the order of the structure's list, and are given only where an element's atoms differ by 0.05 e or more.", "A Bader charge is not an oxidation state: in a salt it's usually smaller, and in an alloy it also counts how the atoms share the space.", "Our own script averages the atoms' charges, and gives any maximum of the density on a bond between two like atoms of a non-metal or metalloid to those atoms.", "The values leave out spin–orbit coupling.", "The remaining notes are on the crystal's structure and ground state.", "The crystal's structure is within 0.1 Å of space group I4/m.", "With spin–orbit coupling a gap in r²SCAN+U is usually too narrow, so it needn't be nearer the real one than the gap without.", "r²SCAN+U can choose the wrong magnetic order, or give one to a crystal that really has none.", "With a U, an order of the f orbitals can distort a crystal far more than it really does."], "caution": "The crystal's structure or ground state is in some doubt; see the notes after the results.", "structure": {"cell": {"a": 7.496, "b": 7.515, "c": 7.522, "alpha": 109.93, "beta": 109.9, "gamma": 108.47}, "sites": [["Ba", "1a", 0, 0, 0], ["Ba", "1e", 0.5, 0.5, 0], ["Ba", "1f", 0.5, 0, 0.5], ["Ba", "1g", 0, 0.5, 0.5], ["In", "1b", 0, 0, 0.5], ["Pu", "1c", 0, 0.5, 0], ["Pu", "1d", 0.5, 0, 0], ["Pu", "1h", 0.5, 0.5, 0.5], ["O", "2i", 0.0389, 0.2564, 0.7994], ["O", "2i", 0.2429, 0.5442, 0.2892], ["O", "2i", 0.2471, 0.7414, 0.9991], ["O", "2i", 0.2478, 0.9583, 0.7073], ["O", "2i", 0.2502, 0.2494, 0.5004], ["O", "2i", 0.4526, 0.2518, 0.2018]], "relaxed_in": "r²SCAN+U (U = 1 eV on Pu)", "starting_structure": "a calculated one from the Alexandria database"}, "values": {"mean_charges_e": {"Ba": 1.59, "In": 1.93, "Pu": 2.45, "O": -1.3}, "charges_of_unlike_sites_e": {"Pu1": 2.55, "Pu2": 2.39, "Pu3": 2.39, "O1": -1.27, "O2": -1.27, "O3": -1.29, "O4": -1.33, "O5": -1.33, "O6": -1.32}, "mean_basin_volumes_Å3": {"Ba": 23.8, "In": 11.9, "Pu": 15.1, "O": 14.5}}, "ground_state": {"method": "r²SCAN+U", "program": "our DFT code", "energy_above_hull_meV_per_atom": 19, "magnetic_order": "ferrimagnetic", "kind_of_order_is_decided_in_this_method": false}, "notes_on_the_results": {"notes": ["The remaining notes are on the crystal's structure and ground state.", "The crystal's relaxation began in space group Im-3m with 20 atoms in the primitive cell, and didn't keep that symmetry.", "The ground state's moments on plutonium are the spins alone, without the orbital moments that spin–orbit coupling brings. The real moments on plutonium, and their order, may be quite different, or they may vanish.", "The magnetic order is undecided, since most of the net moment is that of Pu spins, alone or in chains or layers, on which the other spins' couplings largely cancel, and no order was obtained that differs only in that these alternate.", "Against the structure on which the magnetic orders were first compared, the lowest one's relaxation shifts atoms by up to 0.41 Å."]}, "run_times": {"this_property": ["Our DFT code, r²SCAN+U single point with Bader charges (40 atoms, 60 k-points, spin-polarised): 6.6 min on 16 vCPUs (AMD EPYC)."]}}